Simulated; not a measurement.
{"formula": "Li2MgZrTe4", "space_group": "P2/m", "property": "refractive index and optical absorption", "method": {"name": "r²SCAN with spin–orbit coupling, by independent particles, without excitons, local fields or phonons", "program": "dft"}, "notes": ["Optical spectrum by independent particles, in the DFT code with r²SCAN and spin–orbit coupling, on the structure that r²SCAN+rVV10 relaxed, without excitons, local fields or phonons. Each transition is smeared by 0.1 eV, which limits how well an onset is placed.", "The remaining notes are on the crystal's structure and ground state.", "With spin–orbit coupling a gap in r²SCAN+rVV10 is usually too narrow, so it needn't be nearer the real one than the gap without."], "caution": "Some of these results are doubtful; see the notes after them.", "values": {"refractive_index_at_589_nm": null, "onset_of_direct_absorption_at_1_per_μm_eV": null}, "structure": {"cell": {"a": 7.217, "b": 4.143, "c": 7.303, "beta": 109.01}, "sites": [["Li", "1a", 0, 0, 0], ["Li", "1e", 0.5, 0.5, 0], ["Mg", "1f", 0, 0.5, 0.5], ["Zr", "1g", 0.5, 0, 0.5], ["Te", "2m", 0.2494, 0, 0.7414], ["Te", "2n", 0.2568, 0.5, 0.2532]], "relaxed_in": "r²SCAN+rVV10", "starting_structure": "a calculated one from the Alexandria database"}, "ground_state": {"method": "r²SCAN+rVV10", "program": "dft", "energy_above_hull_meV_per_atom": 35, "magnetic_order": "none"}, "notes_on_the_results": {"notes": ["Since the spectrum couldn't be moved to HSE06's gap, none of the figures in these notes is given as a value.", "The coupling has inverted r²SCAN's bands, as their symmetry shows, so the gap has closed and opened again. A shift would move such a gap the wrong way. So the spectrum isn't moved to HSE06's gap. r²SCAN's least direct gap is 0.01 eV with the coupling and 0.22 without, and its band gap 0.01 and 0.22.", "Averaged over polarisations, absorption reaches 1 per μm (10⁴ cm⁻¹) at 0.05 eV, which is 0.04 eV above the band gap of 0.01 eV, and 10 per μm at 1.50 eV. At 589 nm (2.10 eV) it is 34 per μm.", "Some polarisation reaches 1 per μm at 0.04 eV, and at 0.51 eV all of them do, a spread of 0.48 eV. The first polarisation lies along b and the last at 12° from c, 90° apart.", "Up to 7 eV, the mean ε₂, smoothed by 0.1 eV, has peaks of 20 at 0.1 eV, 9.7 at 1.8 eV and 13 at 5.4 eV.", "With the ions held, the mean permittivity is 65.91 in the static limit, for a long-wave index of 8.12 and a birefringence of 8.910. At 589 nm the mean refractive index is 3.21 (3.11 along b, 3.30 at 32° from c and 3.29 at 51° from a), with a birefringence of 0.186. That photon's energy lies above the direct gap, so the index there is the real part of a complex one, and can change fast with the wavelength. The mean index doesn't rise from 656 nm to 486, where it is 3.40 and 2.69, so it has no Abbe number.", "Sunlight (AM1.5G) offers 69.0 mA/cm² above the band gap of 0.01 eV, of which a film 500 nm thick on a mirror, with no reflection at its front, absorbs 67.1. With only the radiative loss of a perfect absorber with that gap, the film's efficiency would be 0.1%.", "Without the coupling, by the same functional and shift, absorption would reach 1 per μm at 0.26 eV, which is 0.04 eV above its band gap of 0.22 eV; the spread between polarisations would be 0.54 eV; at 589 nm the absorption would be 36 per μm and the index 3.29; the film's efficiency would be 2.0%.", "With the coupling the unshifted direct gap is under 0.15 eV. In this sum one k-point at so narrow a gap stands for its whole cell of the mesh, or is missed, so the absorption near the edge and the permittivity can be out several times over.", "The remaining notes are on the crystal's structure and ground state.", "In r²SCAN+rVV10, a gap as narrow as this crystal's is often half the real one, or less."], "on_the_method": {"known_error": "Our tests don't cover a spectrum that fails its checks."}}, "run_times": {"this_property": ["r²SCAN single point, 2 runs (8 atoms): 4 s (48 k-points) and 8 s (200 k-points) on 4 vCPUs (AMD EPYC).", "r²SCAN single point with band energies (8 atoms, 120 k-points, bands at 192 k-points): 8 s on 16 vCPUs (Intel Xeon).", "r²SCAN single point with band energies, 3 runs (8 atoms, 120 k-points): from 6 s (bands at 6 k-points) to 7 s (bands at 1 k-point) on 4 vCPUs (AMD EPYC), summing to 20 s.", "HSE06 single point with band energies, 2 runs (8 atoms, 80 k-points, bands at 5 k-points): 36 to 70 s each on 16 vCPUs (Intel Xeon).", "r²SCAN+SOC single point with band energies (8 atoms, 80 k-points, with a search for the band edges over many further k-points): 41 s on 16 vCPUs (Intel Xeon).", "r²SCAN+SOC ground state and band symmetries (8 atoms, 96 k-points): 30 s on 16 vCPUs (AMD EPYC).", "r²SCAN+SOC single point with independent-particle optics (8 atoms, 250 k-points, 2,000-point k-mesh for the optics, 178 bands): 2.7 min on 16 vCPUs (AMD EPYC).", "r²SCAN single point with independent-particle optics (8 atoms, 250 k-points, 2,000-point k-mesh for the optics, 89 bands): 24 s on 16 vCPUs (AMD EPYC).", "r²SCAN single point with independent-particle optics (8 atoms, 144 k-points, 72-point k-mesh for the optics, 89 bands, k·p interpolation between the k-points): 37 s on 4 vCPUs (AMD EPYC).", "Together these used 1.7 vCPU-hours."]}}